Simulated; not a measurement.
{"formula": "ScZr2Ni9", "space_group": "P4/mmm", "property": "orbital make-up of the electronic states", "method": {"name": "r²SCAN, with Löwdin's projections of the states", "program": "our DFT code", "known_error": "In our tests on 61 crystals, our DFT code and VASP agreed within 0.05 eV on a centre and 1 point on a share nine times in ten, but another choice of orbitals often changes a share by 10 to 60% of itself, and typically moves a centre by 0.1 eV, or by 0.3 for an early metal's d and 0.7 for a metal's p."}, "notes": ["Our DFT code projects the states on free atoms' orbitals, made orthogonal by Löwdin's method, and our own script averages over energy, so counts and shares are approximate.", "A shell's centre is the mean energy of the middle 80% of its filled states, over all its element's atoms, and its marks are the means around their 10% and 90% points. Its count includes its share of the bonds, so a formally empty shell has one too.", "Energies are from the Fermi level, and states are counted down to −12 eV, or −17 for Sc 3d and Zr 4d. A shell may have gaps between its marks, so its centre is a mean and needn't be a level. Weight in a distant band can pull a mark far out, and the centre too.", "Densities of states are of both spins, and are converged to about 5%, except beside narrow peaks and in dips. Those at the Fermi level are averaged over about 0.1 eV, so beside a steep edge they take in its tail.", "The rest of the states lies in shells that aren't named, such as most elements' outer s, or in no orbital, as between the atoms. Most metals' empty p shells aren't projected on, so their neighbours' counts and shares take in part of that weight.", "The d shell of Sc is wide enough to take in part of the neighbours' states, so its weight in the filled states and at the Fermi level can be too high."], "values": {"filled_shells": {"Sc 3d": {"electrons_per_atom": 2.1, "centre_eV": -2.45, "lower_mark_eV": -4.2, "upper_mark_eV": -0.7}, "Zr 4d": {"electrons_per_atom": 3.3, "centre_eV": -3.03, "lower_mark_eV": -4.6, "upper_mark_eV": -1.0}, "Ni 3d": {"electrons_per_atom": 8.9, "centre_eV": -1.81, "lower_mark_eV": -3.3, "upper_mark_eV": -0.6}}, "states_at_the_fermi_level_per_eV_per_atom": 0.35, "mean_states_per_eV_per_atom_in_ranges_from_the_fermi_level": {"−1.5 to 0 eV": 1.99, "−0.3 to 0 eV": 1.09, "0 to 0.3 eV": 0.13, "0 to 1.5 eV": 0.48}, "shares_at_the_fermi_level_percent": {"Ni 3d": 85, "Zr 4d": 4, "Sc 3d": 1, "the rest": 9}, "states_at_the_fermi_level_per_eV_per_atom_of_its_element": {"Sc 3d": 0.062, "Zr 4d": 0.084, "Ni 3d": 0.4}}, "structure": {"cell": {"a": 3.701, "c": 11.085}, "sites": [["Sc", "1a", 0, 0, 0], ["Zr", "2g", 0, 0, 0.3302], ["Ni", "1c", 0.5, 0.5, 0], ["Ni", "2e", 0, 0.5, 0.5], ["Ni", "2h", 0.5, 0.5, 0.3336], ["Ni", "4i", 0, 0.5, 0.1654]], "relaxed_in": "r²SCAN", "starting_structure": "a calculated one from the Alexandria database"}, "ground_state": {"method": "r²SCAN", "program": "our DFT code", "energy_above_hull_meV_per_atom": 26, "magnetic_order": "none"}, "notes_on_the_results": {"notes": ["Within 1.5 eV of the Fermi level the density of states, per eV and atom and averaged over about 0.1 eV, is highest (3.46) at the lower end of that range. Within 1.5 eV of the Fermi level it is lowest (0.034) at +0.85 eV."]}, "run_times": {"this_property": ["Our DFT code, r²SCAN single point with density of states (12 atoms, 400 k-points, 1,944-point k-mesh for the density of states): 29 s on 16 vCPUs (AMD EPYC)."]}}